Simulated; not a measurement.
{"formula": "Cs3CoCl7", "space_group": "P2_1/c", "property": "magnetic ordering temperature, exchange couplings and magnons", "method": {"name": "r²SCAN+U+rVV10 (U = 2.3 eV on Co) fit to collinear orders' energies, with a classical Monte Carlo", "program": "The DFT code and UppASD 6.0.2", "known_error": "On oxides and fluorides with a U it was mostly too low, and came within a quarter of the measured ordering temperature for 7 of 9 in our first test but only 1 of 11 in a second, where it gave 0.1 to 2 times the measured one, and it was far too high for a ferromagnetic iodide."}, "notes": ["The couplings are from the energies of collinear orders, with the relaxed crystal held. 11 runs were made, in cells of up to 44 atoms. The k-meshes have 16 to 36 points.", "The Curie–Weiss temperature is much rougher than an ordering temperature, and can have the wrong sign where couplings compete.", "With the same couplings, quantum spins S would have mean-field and Curie–Weiss temperatures (S + 1)/S times as large as these classical ones.", "With a U the couplings and magnons may still be too strong. Classical spins order too low, which can hide that in the temperature.", "The remaining notes are on the crystal's structure and ground state.", "In our tests on five chlorides and bromides, the gap in r²SCAN with a U was up to 1.5 eV too narrow.", "r²SCAN+U+rVV10 can choose the wrong magnetic order, or give one to a crystal that really has none.", "With a U, an order of the d orbitals can distort a crystal far more than it really does."], "caution": "Some of these results are doubtful; see the notes after them.", "structure": {"cell": {"a": 7.095, "b": 10.357, "c": 9.008, "beta": 90.13}, "sites": [["Cs", "2a", 0, 0, 0], ["Cs", "4e", 0.4984, 0.1866, 0.6699], ["Co", "2c", 0, 0, 0.5], ["Cl", "2b", 0.5, 0, 0], ["Cl", "4e", 0.0017, 0.6753, 0.8511], ["Cl", "4e", 0.225, 0.0906, 0.3556], ["Cl", "4e", 0.2247, 0.5921, 0.1436]], "relaxed_in": "r²SCAN+U+rVV10 (U = 2.3 eV on Co)", "starting_structure": "a calculated one from the Alexandria database"}, "values": {"curie_temperature_K": null}, "ground_state": {"method": "r²SCAN+U+rVV10", "program": "dft", "energy_above_hull_meV_per_atom": 85, "magnetic_order": "ferromagnetic"}, "notes_on_the_results": {"notes": ["The fit is too poor for any of the figures below to be given as a value. Such a misfit comes from couplings of more than two spins, from orbitals that are filled differently in different orders, or from longer couplings than could be fitted.", "They are fitted to E = −Σ J e·e over pairs of unit vectors, so a positive J favours parallel spins. There are 3 couplings, out to 9.0 Å, which take in those of longer bonds. Of the couplings, 1 is too small to tell from none, and taken as none. The fit misses the energies by 0.29 meV per spin, where those energies span 3.7 meV per spin. The spins are Co 1.0 μB, as their shares of the net moment when all are parallel.", "The chief couplings in meV, each with the first atom's number of such neighbours: Co–Co +0.57 (4 at 6.86 Å), +0.68 (2 at 7.10 Å).", "All of one atom's couplings add up to: Co +3.62 meV.", "In the model this order is stable against every small turn, so no spiral, canting or other order lies lower.", "In a classical Monte Carlo (UppASD) it orders at 10 K, against 14 K in mean field. The Curie–Weiss temperature is +14 K for these classical spins.", "Magnons, by UppASD's linear spin-wave theory without anisotropy: their band is 14 meV wide, and the stiffness D of ħω = Dq² is 57 meV Å², the geometric mean of three principal values that run from 46 to 68. That is an exchange stiffness A of 0.07 pJ/m.", "The remaining notes are on the crystal's structure and ground state.", "The crystal's structure is within 0.1 Å of space group Pbam.", "The crystal's relaxation began in space group P4/mbm with 22 atoms in the primitive cell, and didn't keep that symmetry."]}, "run_times": {"this_property": ["r²SCAN+U+rVV10 single point, 11 runs (spin-polarised): from 14 s (44 atoms, 18 k-points) to 66 s (44 atoms, 3×3×3 k-mesh) on 16 vCPUs, summing to 7.1 min.", "UppASD, classical Heisenberg Monte Carlo temperature scan with the model's ground state and spin waves (2 spins and 6 couplings per cell, supercells of some thousands of spins): 16 s on 16 vCPUs (Intel Xeon).", "Together these used 2.0 vCPU-hours."]}}